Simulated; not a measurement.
{"fragment": "Ru(C6H6)(chd)", "formula": "RuC12H14", "covered_by": "H*, 16 in the cell, or 10.1 a nm²", "abbreviations": {"chd": "1,3-cyclohexadiene, C6H8", "C6H6": "benzene, C6H6"}, "face": "Ru(0001)", "about": "Part of a network of reactions for the thermal atomic layer deposition of Ru on itself. The slab was cut from the crystal at rev-vdW-DF2's lattice (a = 2.711, c = 4.276 Å), and is 6.4 Å thick, with its lowest 50% of atoms held. In rev-vdW-DF2's tests of this slab with Cl, CO and an adatom, a finer k-mesh than the energies' moved an energy of adsorption by up to 0.01 eV (0.5%), a wider cell (where the site was the same) by 0.01 eV (0.6%), and more held layers by 0.07 eV (3.3%), where the percentages are of those energies' mean size.", "method": "Plane-wave PAW DFT in our DFT code. rev-vdW-DF2 made the structures and vibrations, from starts that learned potentials proposed, and r²SCAN+rVV10, optB88-vdW and RPBE are single points on those structures. optB88-vdW is close kin to rev-vdW-DF2, so their agreement shows little. RPBE has no dispersion, so it binds large fragments too weakly, to the slab and to each other. A star marks what is adsorbed. Energies are electronic, with no zero-point energy unless they say so. PET-MAD ran with D3 dispersion. The slab is Ru100, with its lowest 50 atoms held, in a cell of 1.59 nm² by 27.5 Å, with a dipole correction. Its k-mesh is 2×2 shifted for structures and 3×3 shifted for energies, which are extrapolated from a Gaussian smearing of 0.2 eV. Each energy had a search for lower electronic states. rev-vdW-DF2's also tested for a magnet, and the other methods have spin only where it found one. In a bond or a structure the slab's atoms are marked (s) and the layer's (l), and z is from the slab's highest atom under the layer alone. Atoms count as bonded within 1.22 times the sum of their covalent radii plus 0.1 Å, and hollows of different stacking aren't told apart. Wavenumbers are with the slab held still, so by the reduced mass the stretch of a bond to one of its atoms is too low, by up to about half where that atom is much the lighter. The layer is held still too, so the stretch of a heavy atom's bond to one of its light atoms can be several times too low. The layer's copies are spectators, and whatever the equation names is added to them. Every structure has that same count, which stay whole on the slab but are arranged anew, and its energy is taken against the layer alone, as its own search arranged it, which needn't be the lowest way. What is added can squeeze the spectators into the rest of a small cell, which can cost more than on a wide face at this coverage. Only a metal atom that is added, bare or in a complex, may bond to spectators, and not if one of its ligands is their like. Any other bond to one counts as another species, and so as another step. Whether such a layer would form, or last at a process's temperature, isn't tested here.", "the_layer_alone_in_rev-vdW-DF2": {"copies_by_their_bonds": {"H to 3 Ru": 16}}, "known_errors": ["Against 9 binding energies of H, O and small molecules on Ru, Rh and Ir, derived from measurements, the mean absolute error was 0.33 eV (29% of the mean size) in rev-vdW-DF2, 0.49 (43%) in r²SCAN+rVV10, 0.33 (29%) in optB88-vdW and 0.29 (25%) in RPBE. In rev-vdW-DF2, all of them were too strong. RPBE's error is mostly that of NH₃ and two alkanes, which it binds too weakly or not at all. In rev-vdW-DF2, 7 differences between them of over 0.2 eV (0.61 on average) were 25% off, and 100% had the right sign. So rev-vdW-DF2 missed our pass mark (0.2 eV and 25%, with differences under 50% off and 85% right in sign). Trends between faces are barely tested. No measured case had a halogen, a precursor or a large ligand, or was on Mo or a compound.", "In all 26 whole reactions that were checked against tabulated enthalpies (of metal halides, carbonyls and RuO₄), all four methods put the way from the gaseous precursor to the film too far uphill, by a mean 1.6 to 1.9 eV a molecule (47% to 57% of the mean size). Their spread doesn't show this error, and how it's shared among the steps is unknown.", "That check is of clean faces. Among spectators only two values were checked, water's binding among O on Ru and CO's barrier to burning among O on Rh (with 0.44 of a layer, against the measured 0.5), and the mean absolute error was 0.18 eV (20% of the mean size) in rev-vdW-DF2, 0.33 (37%) in r²SCAN+rVV10, 0.18 (21%) in optB88-vdW and 0.27 (30%) in RPBE. These are too few for a pass.", "A lower arrangement may exist. A fragment that is no step's reactant has seldom had such a start.", "Of 161 random states and tops on covered faces, a search twice as long from another seed found one lower by over 0.1 eV for 29 (18%), by 1.12 eV at most, and only a higher one for 25. It found one for 1 of the 2 that had none.", "In 14 random cases with no spin in the narrower cells, VASP's r²SCAN+rVV10 gave the saddles' heights over their two ends within 0.008 eV of this program's on average (1.0% of their mean size), and 0.04 eV at worst."], "search": "The learned potential PET-MAD relaxed 56 starts, and then 32 changes to the lowest. The starts brought the free molecule down onto the layer or into a hole in it, or took its poses from the clean face, so a lower form may lie behind a barrier. Another learned potential relaxed the lowest again. DFT relaxed 6 of the proposed structures.", "reaction": "Ru(C6H6)(chd)(g) → Ru(C6H6)(chd)*", "its_energy_eV": {"covered": {"rev-vdW-DF2": -1.45, "r²SCAN+rVV10": -1.83, "optB88-vdW": -1.35, "RPBE": 0.57, "range": "2.40 eV, 185% of their mean size (0.48 eV without RPBE)", "signs": "differ, but only by RPBE's"}, "clean": {"rev-vdW-DF2": -1.76, "r²SCAN+rVV10": -2.15, "optB88-vdW": -1.65, "RPBE": 0.2}}, "rise_from_the_clean_face_eV": {"rev-vdW-DF2": 0.31, "r²SCAN+rVV10": 0.32, "optB88-vdW": 0.3, "RPBE": 0.37, "range": "0.07 eV, 22% of their mean size (0.02 eV without RPBE)", "signs": "agree"}, "in_rev-vdW-DF2": {"bonded": "C to 1 Ru (×6)", "bonded_on_the_clean_face": "C to 1 Ru (×3)", "bonds_to_the_slab_Å": {"C16–Ru(s)": [2.34], "C18–Ru(s)": [2.31], "C20–Ru(s)": [2.31], "C22–Ru(s)": [2.34], "C24–Ru(s)": [2.42], "C26–Ru(s)": [2.33]}, "own_bonds_Å": {"Ru1–C2": 2.13, "Ru1–C4": 2.13, "C2–C4": 1.43, "Ru1–C6": 2.16, "C4–C6": 1.44, "C6–C8": 1.52, "C8–C11": 1.54, "Ru1–C14": 2.15, "C2–C14": 1.44, "C11–C14": 1.52, "Ru1–C16": 2.26, "Ru1–C18": 2.29, "C16–C18": 1.47, "Ru1–C20": 2.29, "C18–C20": 1.46, "Ru1–C22": 2.26, "C20–C22": 1.47, "Ru1–C24": 2.24, "C22–C24": 1.46, "Ru1–C26": 2.29, "C16–C26": 1.46, "C24–C26": 1.46}, "bader_charge_e": -0.11, "bader_charges_e": {"Ru1": 0.63, "C2": -0.1, "C4": -0.1, "C6": -0.1, "C8": 0.06, "C11": 0.06, "C14": -0.1, "C16": -0.18, "C18": -0.17, "C20": -0.16, "C22": -0.18, "C24": -0.15, "C26": -0.15}, "work_function_eV": {"the_layer_alone": 5.28, "with_it": 4.25}, "wavenumbers_cm-1": "33 36 48 68 74 87 96 121 172 210 219 271 300 315 378 383 401 401 445 471 514 544 547 565 614 766 781 785 790 815 832 835 842 844 852 861 863 889 909 910 922 942 984 997 1006 1052 1064 1066 1097 1107 1125 1163 1221 1241 1269 1276 1298 1312 1339 1350 1361 1366 1384 1411 1415 1438 1450 2897 2910 2950 2970 3021 3023 3062 3072 3074 3076 3077 3081 3083 3086", "to_the_nearest_spectators_Å": ["H27–H(l) 3.08", "H23–H(l) 3.10", "H25–H(l) 3.10"], "structure_Å": "Ru1 0.00 0.00 3.93; C2 0.80 0.65 5.80; H3 1.49 1.50 5.85; C4 -0.61 0.83 5.80; H5 -1.06 1.82 5.85; C6 -1.36 -0.37 5.56; H7 -2.43 -0.25 5.36; C8 -0.98 -1.66 6.27; H9 -1.49 -2.51 5.78; H10 -1.36 -1.64 7.31; C11 0.54 -1.87 6.24; H12 0.80 -2.80 5.71; H13 0.95 -1.98 7.27; C14 1.23 -0.70 5.56; H15 2.30 -0.84 5.35; C16 -1.45 0.00 2.21; H17 -2.51 -0.02 2.48; C18 -0.72 -1.27 2.17; H19 -1.24 -2.18 2.46; C20 0.74 -1.25 2.17; H21 1.29 -2.15 2.47; C22 1.46 0.03 2.20; H23 2.51 0.03 2.48; C24 0.72 1.28 2.24; H25 1.24 2.21 2.48; C26 -0.74 1.28 2.18; H27 -1.28 2.18 2.46; Ru(s) -1.37 0.78 0.00; Ru(s) 0.01 -1.61 0.00; Ru(s) 1.39 0.77 -0.02; H(l) -4.01 2.30 1.04; H(l) 4.03 2.32 1.04; H(l) 0.01 4.66 1.03"}, "run_times": ["a search for a fragment's layers with the learned potential PET-MAD (138 atoms): 2,236 s on 16 vCPUs (AMD EPYC).", "anneals by molecular dynamics, and relaxations with a learned potential, and not DFT (116 atoms): 110 s on one shared H100.", "relaxations with a learned potential, and not DFT, 2 runs (116 to 143 atoms): 1 to 2 s each on one shared H100.", "rev-vdW-DF2 relaxation of a slab in our DFT code, 11 runs (116 to 143 atoms): 65 to 1,880 s each on 16 vCPUs (AMD EPYC, Intel Xeon).", "rev-vdW-DF2 single point on a slab in our DFT code, with a search for lower electronic states, 4 runs (116 to 143 atoms): 39 to 1,430 s each on 16 vCPUs (AMD EPYC).", "a search for a fragment's poses with the learned potential PET-MAD (127 atoms): 364 s on 16 vCPUs (AMD EPYC).", "a search for a fragment's poses among spectators with the learned potential PET-MAD, 2 runs (143 atoms): 292 to 451 s each on 16 vCPUs (AMD EPYC).", "r²SCAN+rVV10 single point on a slab in our DFT code, with a search for lower electronic states, 2 runs (116 to 143 atoms): 326 to 599 s each on 16 vCPUs (AMD EPYC).", "optB88-vdW single point on a slab in our DFT code, with a search for lower electronic states, 2 runs (116 to 143 atoms): 128 to 155 s each on 16 vCPUs (AMD EPYC).", "RPBE single point on a slab in our DFT code, with a search for lower electronic states, 2 runs (116 to 143 atoms): 71 to 156 s each on 16 vCPUs (AMD EPYC).", "rev-vdW-DF2 force constants of an adsorbate by finite differences in our DFT code, 5 runs (143 atoms): 1,126 to 2,048 s each on 16 vCPUs (AMD EPYC)."]}